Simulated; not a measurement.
{"formula": "CoAuS2", "space_group": "P6_3/mmc", "property": "refractive index and optical absorption", "method": {"name": "r²SCAN by independent particles, moved to HSE06's gap, without excitons, local fields, phonons or spin–orbit coupling", "program": "dft"}, "notes": ["If p, d or f levels of Au form a band edge, spin–orbit coupling mixes them, which can brighten a weak or forbidden transition, though not one that parity forbids, and can shrink the spread between polarisations.", "The onsets share the error of HSE06's gap. In our tests on eight compounds of Cr, Fe, Co or Ni without moments, HSE06's gap was always wider than the measured one, by 0.5 to 2.3 eV, about as much as it lay above plain r²SCAN's.", "Coordinates of k are in the reciprocal axes of the conventional cell.", "The remaining notes are on the crystal's structure and ground state.", "With spin–orbit coupling a gap in r²SCAN is usually too narrow, so it needn't be nearer the real one than the gap without."], "caution": "Some of these results are doubtful; see the notes after them.", "values": {"refractive_index_at_long_wavelengths": 3.29, "electronic_permittivity": 10.8, "refractive_index_at_589_nm": 3.85, "refractive_index_at_589_nm_by_polarisation": {"across c": 3.77, "along c": 4.02}, "birefringence_at_long_wavelengths": 0.126, "birefringence_at_589_nm": 0.249, "abbe_number": null, "onset_of_direct_absorption_at_1_per_μm_eV": 2.36, "onset_above_band_gap_eV": 1.09, "onset_of_direct_absorption_at_10_per_μm_eV": 2.49, "direct_absorption_at_589_nm_per_μm": 0, "efficiency_of_an_ideal_solar_cell_0.5_μm_thick_by_direct_absorption_percent": 6.9}, "structure": {"cell": {"a": 3.356, "c": 13.816}, "sites": [["Co", "2a", 0, 0, 0], ["Au", "2c", "1/3", "2/3", 0.25], ["S", "4f", "1/3", "2/3", 0.0825]], "relaxed_in": "r²SCAN", "starting_structure": "a calculated one from the Alexandria database"}, "ground_state": {"method": "r²SCAN", "program": "dft", "energy_above_hull_meV_per_atom": 0, "magnetic_order": "none"}, "notes_on_the_results": {"notes": ["The shift to HSE06's gap, of 1.15 eV, is probably set by d or f levels. It would then be false for the other transitions, and this spectrum far from the real one.", "Every transition is moved up by 1.15 eV, which makes the least direct gap 2.33 eV, as in HSE06. The band gap in HSE06 is 1.27 eV, and without phonons nothing is absorbed between the two.", "The transition across r²SCAN's least direct gap, at a point near k = (0.27, 0, 0), is forbidden or nearly so: its Kane energy 2|p|²/m is under 0.01 eV. The first transition at that point whose mean Kane energy is 1 eV or more lies 1.80 eV higher.", "Some polarisation reaches 1 per μm at 2.34 eV, and at 2.57 eV all of them do, a spread of 0.23 eV. By axis, it is first reached at 2.57 eV across c and 2.34 eV along c.", "Up to 9 eV, the mean ε₂, smoothed by 0.1 eV, has peaks of 18 at 3.2 eV, 12 at 4.8 eV and 16 at 5.9 eV.", "The mean index rises by 0.7830 from 656 to 486 nm, for an Abbe number of 3.6, which doesn't count, since the crystal absorbs at or near those wavelengths.", "Sunlight (AM1.5G) offers 36.7 mA/cm² above the band gap of 1.27 eV, of which a film 500 nm thick on a mirror, with no reflection at its front, absorbs 8.1 by direct transitions. With only the radiative loss of a perfect absorber with that gap, a film's efficiency would be 6.9%. With so indirect a gap a real film also absorbs with a phonon's help, as silicon does, and could be far more efficient.", "Spin–orbit coupling, which is left out, narrows the band gap by 0.10 eV, but hardly changes the least direct one.", "If this gap lies between the filled and the empty d levels of Co, HSE06 may overstate it, since in pyrite it sets such levels over 1 eV farther apart than GW does (Zhang and Jiang, 2021, Front. Chem. 9, 747972). The onsets would then be too high, and the index too low.", "The remaining notes are on the crystal's structure and ground state.", "At its size, the gap in r²SCAN is typically 20 to 40% too narrow, by our tests, and can be under half the real one."], "on_the_method": {"known_error": "In our test on pyrite, in which so large a shift was set by d levels, this method put the edge of absorption over 1 eV too high."}}, "run_times": {"this_property": ["HSE06 single point with band energies (8 atoms, 128 k-points, bands at 4 k-points): 26 s on 16 vCPUs (AMD EPYC).", "r²SCAN single point with independent-particle optics, 2 runs (8 atoms, 363 k-points): 15 s (1 k-point for the optics, 22 empty bands) and 4.0 min (38 empty bands, k·p interpolation between the k-points) on 4 vCPUs (AMD EPYC).", "Together these used 24 vCPU-minutes."]}}